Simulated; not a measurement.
{"formula": "WMnPt2", "space_group": "P4/mmm", "property": "Bader charges", "method": {"name": "r²SCAN, with Bader's analysis of the density", "program": "our DFT code", "known_error": "In our tests on over 100 crystals, our DFT code's and VASP's mean charges of an element differed by 0.01 e in the median, and by about 0.3 e at most, in perchlorates, where our DFT code's match a calculation with all the electrons."}, "notes": ["A Bader charge is not an oxidation state: in a salt it's usually smaller, and in an alloy it also counts how the atoms share the space.", "Our own script averages the atoms' charges, and gives any maximum of the density on a bond between two like atoms of a non-metal or metalloid to those atoms.", "Electrons between the atoms, as in an electride, count as an atom's unless the density has a maximum there.", "The values leave out spin–orbit coupling.", "The remaining notes are on the crystal's structure and ground state.", "r²SCAN can give a metal moments that are too large, or that the real one lacks, and can choose the wrong order."], "values": {"mean_charges_e": {"W": 0.93, "Mn": 0.86, "Pt": -0.9}, "mean_basin_volumes_Å3": {"W": 13.4, "Mn": 10.7, "Pt": 17.9}}, "structure": {"cell": {"a": 2.759, "c": 7.872}, "sites": [["W", "1a", 0, 0, 0], ["Mn", "1b", 0, 0, 0.5], ["Pt", "2h", 0.5, 0.5, 0.2511]], "relaxed_in": "r²SCAN", "starting_structure": "a calculated one from the Alexandria database"}, "ground_state": {"method": "r²SCAN", "program": "our DFT code", "energy_above_hull_meV_per_atom": 56, "magnetic_order": "antiferromagnetic"}, "run_times": {"this_property": ["Our DFT code, r²SCAN single point with Bader charges (8 atoms, 800 k-points, spin-polarised): 85 s on 4 vCPUs (Intel Xeon)."]}}